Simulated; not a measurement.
{"formula": "Sr6CuRu2O12", "space_group": "C2/m", "property": "dielectric response", "method": {"name": "r²SCAN finite displacements for the vibrations and the Born charges, by forces and Berry phases, and HSE06 perturbation theory for the electronic permittivity, at 0 K, in its magnetic order", "program": "dft", "known_error": "In our tests of this method on magnetic insulators in which HSE06 gave a value, most of them with a U, the electronic permittivity was typically 5% from the measured one (12 crystals, whose mean errors reached 10%), and the static one typically 7% (15, many measured at room temperature, whose mean errors reached 21%), but no tested crystal had a moment on a 4d or 5d metal."}, "notes": ["Perturbation theory here doesn't take r²SCAN with spin, so the electronic permittivity is HSE06's, on the same structure.", "The indices and the reflectance, at normal incidence, hold well below the gap and above the vibrations, and the polarisability is by Clausius and Mossotti's relation. A single permittivity is a mean over directions, and the single index and the reflectance follow from the mean electronic permittivity. The principal indices are listed lowest first, and the birefringence is their spread.", "Tensors have x along a and y in the plane of a and b, and a Born tensor is that of the atom at its site's listed position, with a row for each direction of the field. An element's sites are numbered in the structure's order.", "The listed frequencies are harmonic, at Γ and transverse, with each degenerate set given once. Stability away from Γ wasn't calculated.", "The remaining notes are on the crystal's structure and ground state.", "r²SCAN can choose the wrong magnetic order, or give one to a crystal that really has none."], "caution": "Some of these results are doubtful; see the notes after them.", "structure": {"cell": {"a": 16.701, "b": 5.567, "c": 6.819, "beta": 114.04}, "sites": [["Sr", "4i", 0.113, 0, 0.709], ["Sr", "4i", 0.2083, 0, 0.2877], ["Sr", "4i", 0.4522, 0, 0.7166], ["Cu", "2a", 0, 0, 0], ["Ru", "4i", 0.3334, 0, 0.0013], ["O", "4e", 0.25, 0.25, 0], ["O", "4i", 0.0536, 0, 0.3208], ["O", "4i", 0.2791, 0, 0.6807], ["O", "4i", 0.3854, 0, 0.3205], ["O", "8j", 0.0873, 0.2601, -0.0005]], "relaxed_in": "r²SCAN", "starting_structure": "a guess, made by putting other elements into another crystal's structure, and relaxing or resizing it with learned potentials"}, "values": {"static_permittivity": 18.1, "electronic_permittivity": 4.93, "ionic_permittivity": 13.2, "refractive_index": 2.22, "principal_refractive_indices": [2.139, 2.25, 2.267], "birefringence": 0.128, "reflectance_below_the_gap": 0.143, "electronic_polarisability_Å3_per_formula_unit": 39.2, "static_permittivity_tensor": [[20.5, 0, -0.1], [0, 21.0, 0], [-0.1, 0, 12.8]], "electronic_permittivity_tensor": [[5.06, 0, 0], [0, 5.14, 0], [0, 0, 4.58]], "born_charges_e": [{"site": "Sr1", "mean": 2.45, "tensor": [[2.11, 0, 0.34], [0, 2.54, 0], [0.02, 0, 2.7]]}, {"site": "Sr2", "mean": 2.52, "tensor": [[2.11, 0, -0.43], [0, 2.61, 0], [-0.02, 0, 2.83]]}, {"site": "Sr3", "mean": 2.62, "tensor": [[3.05, 0, 0.09], [0, 2.02, 0], [0, 0, 2.8]]}, {"site": "Cu", "mean": 2.16, "tensor": [[2.4, 0, 0.05], [0, 2.12, 0], [-0.02, 0, 1.97]]}, {"site": "Ru", "mean": 6.22, "tensor": [[6.6, 0, -0.01], [0, 7.02, 0], [0.01, 0, 5.04]]}, {"site": "O1", "mean": -2.92, "tensor": [[-3.54, 2.16, 0.01], [2.56, -4.05, 0.02], [-0.03, 0.02, -1.16]]}, {"site": "O2", "mean": -2.5, "tensor": [[-2.37, 0, -0.08], [0, -2.15, 0], [0.03, 0, -2.98]]}, {"site": "O3", "mean": -2.41, "tensor": [[-1.62, 0, 0.26], [0, -1.73, 0], [0, 0, -3.89]]}, {"site": "O4", "mean": -2.42, "tensor": [[-1.63, 0, -0.18], [0, -1.75, 0], [-0.03, 0, -3.87]]}, {"site": "O5", "mean": -2.32, "tensor": [[-2.95, -1.03, -0.01], [-1.05, -2.79, 0], [0.01, 0.01, -1.23]]}], "infrared_active_frequencies_cm-1": [71, 94, 100, 120, 130, 135, 143, 148, 153, 156, 170, 196, 197, 207, 218, 253, 255, 293, 294, 305, 356, 361, 365, 371, 391, 403, 461, 503, 527, 628, 651, 672, 761], "permittivity_that_each_adds": [0.01, 0.03, 0.7, 0.2, 0.84, 2.48, 0.06, 0.14, 0.13, 1.21, 0.13, 0.12, 0.8, 0.11, 0.06, 0.82, 0.36, 0.27, 0.88, 0.0, 0.4, 0.3, 0.24, 0.53, 0.38, 0.03, 0.34, 0.46, 0.05, 0.6, 0.46, 0.01, 0.01], "other_optical_frequencies_cm-1": [84, 94, 106, 108, 110, 112, 149, 157, 163, 181, 189, 203, 218, 234, 235, 242, 256, 324, 341, 350, 383, 412, 446, 525, 556, 570, 743], "highest_polar_longitudinal_frequency_cm-1": 778}, "ground_state": {"method": "r²SCAN", "program": "dft", "energy_above_hull_meV_per_atom": 0, "magnetic_order": "antiferromagnetic"}, "notes_on_the_results": {"notes": ["Of the 13.2 that the ions add to the mean permittivity, 2.48 comes from the vibration at 135 cm⁻¹ (kinetic energy 55% Sr, 23% O and 15% Ru) and 1.21 from that at 156 cm⁻¹ (77% O and 15% Sr). The lowest vibration that adds 0.1 or more is at 100 cm⁻¹ (58% Sr and 32% O), and adds 0.70. The polar vibrations' mean frequency, weighted by what each adds and taken over inverse squares, is 178 cm⁻¹.", "The lowest optical vibration's kinetic energy is 51% Sr and 41% O, and the highest one's 100% O.", "Where the gap without exact exchange is narrow or closed, as it is here, HSE06's electronic permittivity can be far off.", "The structure's symmetry forbids piezoelectricity.", "For comparison, the crystal was relaxed again and calculated wholly in PBEsol, with a U of 7 eV on Cu and 3.5 eV on Ru. Its volume there is 1.3% smaller. Its gap on the k-mesh is then 1.45 eV. That gives a mean electronic permittivity of 6.13 and a static one of 21.1, with the lowest vibration at 55 cm⁻¹. That relaxation, and any run in PBEsol with phonons or Berry phases, count in this record's times, but not in its values.", "The remaining notes are on the crystal's structure and ground state.", "Without a U, the gap in r²SCAN of a compound with moments on an open d shell can be several times too narrow.", "The ground state leaves out spin–orbit coupling, which is strong on Ru, and can change or remove the moments, and with them the order and any gap."]}, "run_times": {"this_property": ["r²SCAN finite-difference Γ-point phonons with their ground state (42 atoms, 36 k-points, spin-polarised): 12 min on 16 vCPUs (AMD EPYC).", "r²SCAN single point with Berry-phase polarisation, 40 runs (42 atoms, 7×7×7 k-mesh, spin-polarised): 2.6 to 22 min each on 16 vCPUs, summing to 4.6 h.", "HSE06 single point (42 atoms, 24 k-points, spin-polarised): 62 s on 16 vCPUs (AMD EPYC).", "HSE06 DFPT permittivity and Born charges with their ground state (42 atoms, 24 k-points, further k-points of its own for the field's response, spin-polarised): 18 min on 32 vCPUs (AMD EPYC).", "PBEsol+U single point, 3 runs (42 atoms, spin-polarised): from 10 s (24 k-points) to 39 s (100 k-points) on 16 vCPUs (Intel Xeon), summing to 68 s.", "PBEsol+U search for the lowest filling of the orbitals (42 atoms, 9 k-points, spin-polarised, light settings): 3.8 min on 4 vCPUs (Intel Xeon).", "PBEsol+U relaxation (42 atoms, 24 k-points, spin-polarised, 6 steps): 32 s on 16 vCPUs (Intel Xeon).", "PBEsol+U single point with band energies, 2 runs (42 atoms, 100 k-points, spin-polarised): 71 s (bands at 10 k-points) and 1.8 min (bands at 63 k-points) on 16 vCPUs (Intel Xeon).", "PBEsol+U DFPT Γ-point phonons, permittivity and Born charges with their ground state (42 atoms, 36 k-points, further k-points of its own for the field's response, spin-polarised): 6.2 min on 16 vCPUs (AMD EPYC).", "Together these used 90 vCPU-hours."]}}